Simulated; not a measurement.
{"material": "Fm-3m PrH₂(111) on Fm-3m AcH₂(110)", "family": "joints between two conductors", "design": {"substrate": "AcH2", "film": "PrH2", "fit": 1}, "method": "One abrupt interface between two stoichiometric slabs in vacuum, at 0 K, with the film strained to the substrate. Indices are on the axes of each space group's standard setting. Each crystal was relaxed beforehand in r²SCAN+rVV10 in VASP. The learned potential PET-MAD ranked its faces and endings, and with D3 chose the arrangement, and but for magnetic metals and some other magnets set the film's thinning and inner displacements and each slab's far face, which DFT holds as they are. r²SCAN+rVV10 in our DFT code (PAW, 480 eV, dipole correction) relaxed up to 6 Å on each side of the interface, and the same atoms of each slab alone, for up to three pairs of endings. The values are those of the pair with the highest work of separation less the cost of its two cuts, which is the potential's less what the bare slabs gain in DFT.", "check_against_measurements": {"summary": "The works were compared with published values for 30 pairs. The 6 pairs of solid elements, whose values rest on estimated surface energies, were 0.27 J/m² off (root mean square), but the 24 of a metal on a carbide, nitride or boride, mostly measured as liquid drops and then raised by 28% (the median by which the solid metals' calculated surface energies exceed their liquids' measured surface tensions), were 1.3 J/m² too high on average, and their differences hardly beat predicting none (1.15 against 1.26 J/m²). The work functions of 41 faces, nearly all of elements, were 0.31 eV off, and 0.11 eV too low on average. Works between other compounds, and the distance, are unchecked. About a fifth of the library was added after this comparison: most of its magnets, ordered alloys and semimetals, every crystal of over 24 atoms, and those with Pr, Nd or a noble gas.", "properties": {"work of separation": {"bar": "missed, with an error in a change of 1.18 J/m², against a bar of 0.45 and 1.44 for predicting no change", "least_change_taken_as_resolved": "1.45 J/m²"}, "contact potential": {"bar": "missed, with an error in a change of 0.41 eV, against a bar of 0.30 and 0.82 for predicting no change", "least_change_taken_as_resolved": "0.45 eV"}}}, "warnings": ["The 4f electrons of Pr are held in the core, as for a trivalent atom, by pslibrary's PAW files with an added f projector that was set by agreement with VASP.", "Nothing tests how far the two crystals would react in time, or whether this interface could be grown. Other faces, endings or oxygen contents can give very different values."], "substrate": {"formula": "AcH2", "space_group": "Fm-3m", "lattice_lengths_A": [5.901, 5.901, 5.901], "face": "(110)", "cells_in_the_ending": 1, "outer_planes_before_relaxing": "AcH₂, AcH₂ at 2.1 Å", "on_the_relaxed_bare_face": "each element's outermost atom lies at a depth of 0.0 Å for H and 0.1 Å for Ac", "bare_work_function_eV": 1.79}, "film": {"formula": "PrH2", "space_group": "Fm-3m", "lattice_lengths_A": [5.542, 5.542, 5.542], "face": "(111)", "cells_in_the_ending": 1, "outer_planes_before_relaxing": "H, Pr at 0.8 Å, H at 1.6 Å", "on_the_relaxed_bare_face": "each element's outermost atom lies at a depth of 0.0 Å for H and 0.9 Å for Pr", "note": "The lattice lengths are the unstrained crystal's, and the bare levels the strained film's.", "bare_work_function_eV": 2.88}, "fit": "11 cells of PrH₂(111) on 6 of AcH₂(110), with [2-31] along [1-1-1], in 147.8 Å² and 240 atoms; the film is strained by +3.8% and −2.7% in the plane and −0.2% along its normal", "values": {"work_of_separation_J_per_m2": 0.78, "shortest_distance_across_A": 2.47, "contact_potential_eV": 1.08}, "standard_errors": {}, "definitions": {"work_of_separation_J_per_m2": "The energy to part the interface into two relaxed slabs, with the film still strained.", "shortest_distance_across_A": "The shortest distance between an atom of the substrate and one of the film.", "contact_potential_eV": "The film's work function less the substrate's, on the bare faces that join."}, "search": ["the learned potential PET-MAD, with D3's dispersion, relaxed 32 placings, and has a work of separation of 0.90 J/m² for this one", "AcH₂ ends, before relaxing and in one cell of its face, in AcH₂, AcH₂ at 2.1 Å", "PrH₂ ends, before relaxing and in one cell of its face, in H, Pr at 0.8 Å, H at 1.6 Å", "the potential has no spin, and was given La in place of Pr"], "other_endings": [], "bonding": "shortest distance across 2.47 Å (H–Ac, the film's atom first); contacts within 1.17 times their covalent radii and 0.7 Å of both atoms' shortest: H–Ac 4.7 per nm² at 2.47–2.83 Å, Pr–H 2.0 per nm² at 2.69–2.73 Å, Pr–Ac 0.7 per nm² at 3.41 Å", "structure": {"cell_A": [[8.346, 5.901, 0.0], [-8.346, 11.803, 0.0], [0.0, 0.0, 38.4]], "symbols": "Ac H H Ac H H Ac H H Ac H H Ac H H Ac H H Ac H H Ac H H Ac H H Ac H H Ac H H Ac H H Ac H H Ac H H Ac H H Ac H H Ac H H Ac H H Ac H H Ac H H Ac H H Ac H H Ac H H Ac H H Ac H H Ac H H Ac H H Ac H H Ac H H Ac H H Ac H H Ac H H Ac H H Ac H H Ac H H Ac H H H Pr H H Pr H H Pr H H Pr H H Pr H H Pr H H Pr H H Pr H H Pr H H Pr H H Pr H H Pr H H Pr H H Pr H H Pr H H Pr H H Pr H H Pr H H Pr H H Pr H H Pr H H Pr H H Pr H H Pr H H Pr H H Pr H H Pr H H Pr H H Pr H H Pr H H Pr H H Pr H H Pr H H Pr H H Pr H H Pr H H Pr H H Pr H H Pr H H Pr H H Pr H H Pr H H Pr H H Pr H", "substrate_atoms": 108, "positions_from_the_learned_potential_A": [[-2.08, 8.86, 7.23], [-4.18, 10.21, 7.22], [-4.17, 7.51, 7.21], [-4.17, 5.91, 9.18], [-2.09, 7.39, 9.17], [-2.09, 10.32, 9.17], [-2.09, 8.86, 11.28], [-4.18, 10.32, 11.24], [-4.17, 7.39, 11.24], [-4.16, 5.92, 13.29], [-2.09, 7.38, 13.33], [-2.08, 10.36, 13.28], [-2.03, 8.88, 15.37], [-4.13, 10.35, 15.43], [-4.13, 7.42, 15.31], [-4.04, 6.01, 17.34], [-1.97, 7.3, 17.29], [-1.95, 10.29, 17.57], [-2.08, 14.76, 7.23], [4.17, 4.31, 7.22], [-4.17, 13.41, 7.21], [-4.17, 11.81, 9.18], [-2.09, 13.29, 9.17], [-2.09, 16.23, 9.17], [-2.09, 14.76, 11.28], [4.17, 4.42, 11.24], [-4.17, 13.3, 11.24], [-4.15, 11.79, 13.28], [-2.09, 13.25, 13.3], [6.23, 4.44, 13.3], [-2.11, 14.72, 15.38], [4.13, 4.36, 15.29], [-4.2, 13.23, 15.43], [-4.17, 11.74, 17.44], [-2.03, 13.14, 17.31], [6.14, 4.51, 17.31], [2.09, 2.96, 7.23], [-0.0, 4.31, 7.22], [0.0, 1.61, 7.21], [-0.0, 0.01, 9.18], [2.08, 1.49, 9.17], [2.08, 4.42, 9.17], [2.09, 2.95, 11.28], [-0.01, 4.42, 11.24], [0.0, 1.49, 11.24], [8.31, 5.93, 13.27], [-6.26, 13.24, 13.3], [2.07, 4.42, 13.3], [2.05, 2.91, 15.37], [-0.02, 4.36, 15.29], [-0.04, 1.44, 15.39], [8.25, 5.92, 17.35], [-6.3, 13.2, 17.38], [2.03, 4.38, 17.4], [2.09, 8.86, 7.23], [-0.0, 10.21, 7.22], [0.0, 7.51, 7.21], [-0.0, 5.91, 9.18], [2.08, 7.39, 9.17], [2.08, 10.32, 9.17], [2.09, 8.86, 11.28], [-0.01, 10.32, 11.24], [0.0, 7.39, 11.24], [0.01, 5.88, 13.27], [2.08, 7.42, 13.33], [2.09, 10.32, 13.36], [2.11, 8.87, 15.43], [0.04, 10.34, 15.4], [0.03, 7.43, 15.31], [0.01, 5.84, 17.22], [2.01, 7.26, 17.74], [2.25, 10.5, 17.76], [-6.26, 8.86, 7.23], [-0.0, 16.11, 7.22], [0.0, 13.41, 7.21], [-0.0, 11.81, 9.18], [2.08, 13.29, 9.17], [-6.26, 10.32, 9.17], [-6.26, 8.86, 11.28], [-0.01, 16.22, 11.24], [0.0, 13.3, 11.24], [-0.0, 11.79, 13.3], [2.1, 13.25, 13.28], [-6.28, 10.37, 13.29], [-6.24, 8.86, 15.34], [-0.05, 16.21, 15.36], [0.04, 13.3, 15.37], [0.14, 11.84, 17.34], [2.2, 13.26, 17.25], [-6.31, 10.43, 17.25], [-2.08, 2.96, 7.23], [4.17, 10.21, 7.22], [4.17, 7.51, 7.21], [4.17, 5.91, 9.18], [6.25, 7.39, 9.17], [-2.09, 4.42, 9.17], [-2.09, 2.95, 11.28], [4.17, 10.32, 11.24], [4.17, 7.39, 11.24], [4.15, 5.92, 13.27], [6.23, 7.39, 13.31], [-2.09, 4.42, 13.31], [6.25, 8.84, 15.4], [4.16, 10.36, 15.41], [4.14, 7.43, 15.34], [4.07, 5.89, 17.24], [6.06, 7.37, 17.62], [-2.06, 4.55, 17.33], [3.48, 8.54, 31.19], [-1.11, 9.6, 30.26], [1.11, 9.05, 29.5], [-1.13, 9.6, 27.92], [1.1, 9.04, 27.05], [3.32, 8.49, 26.2], [1.12, 9.03, 24.58], [3.35, 8.49, 23.69], [-1.32, 9.52, 22.81], [3.4, 8.5, 21.21], [1.78, 6.92, 20.44], [0.77, 9.03, 19.81], [-4.1, 6.4, 31.19], [-0.35, 13.36, 30.26], [1.87, 12.81, 29.5], [-0.37, 13.35, 27.92], [1.86, 12.8, 27.05], [-4.26, 6.35, 26.2], [1.82, 12.76, 24.62], [-4.29, 6.32, 23.76], [-0.53, 13.27, 23.0], [-4.4, 6.32, 21.31], [2.37, 10.6, 20.45], [1.45, 12.67, 19.61], [-0.31, 7.47, 31.19], [-4.9, 8.53, 30.26], [-2.68, 7.98, 29.5], [-4.92, 8.52, 27.92], [-2.69, 7.97, 27.05], [-0.47, 7.42, 26.2], [-2.7, 7.93, 24.62], [-0.46, 7.42, 23.73], [-5.1, 8.43, 22.86], [-0.53, 7.46, 21.27], [-2.07, 5.78, 20.59], [-3.08, 7.74, 19.64], [1.21, 14.98, 31.19], [4.96, 4.24, 30.26], [-1.16, 15.49, 29.5], [4.94, 4.23, 27.92], [-1.18, 15.48, 27.05], [1.05, 14.93, 26.2], [-1.19, 15.51, 24.64], [1.05, 14.91, 23.8], [4.77, 4.22, 22.95], [0.99, 14.89, 21.37], [-0.64, 13.33, 20.65], [-1.21, 15.54, 19.88], [-3.35, 10.15, 31.19], [0.41, 17.11, 30.26], [-5.71, 10.66, 29.5], [0.39, 17.11, 27.92], [-5.73, 10.65, 27.05], [-3.51, 10.1, 26.2], [-5.75, 10.64, 24.62], [-3.52, 10.05, 23.78], [0.23, 17.08, 23.08], [-3.61, 9.99, 21.37], [-5.22, 8.47, 20.45], [-5.8, 10.77, 19.62], [0.45, 11.23, 31.19], [-4.15, 12.28, 30.26], [-1.92, 11.73, 29.5], [-4.16, 12.28, 27.92], [-1.93, 11.73, 27.05], [0.29, 11.18, 26.2], [-1.97, 11.7, 24.63], [0.26, 11.14, 23.77], [-4.33, 12.23, 23.18], [0.12, 11.1, 21.31], [-1.47, 9.55, 20.32], [-2.28, 11.76, 19.67], [6.52, 5.86, 31.19], [1.92, 6.92, 30.26], [4.15, 6.37, 29.5], [1.91, 6.91, 27.92], [4.14, 6.36, 27.05], [6.36, 5.81, 26.2], [4.1, 6.37, 24.6], [6.33, 5.85, 23.79], [1.75, 6.88, 22.85], [6.35, 5.89, 21.37], [4.88, 4.19, 20.6], [4.03, 6.29, 19.69], [-6.38, 12.84, 31.19], [5.72, 7.99, 30.26], [-0.4, 1.54, 29.5], [5.7, 7.99, 27.92], [-0.42, 1.53, 27.05], [-6.54, 12.79, 26.2], [-0.43, 1.57, 24.61], [-6.55, 12.83, 23.83], [5.55, 7.96, 22.76], [-6.58, 12.89, 21.44], [0.28, 17.07, 20.8], [-0.37, 1.33, 19.61], [-2.59, 13.91, 31.19], [1.16, 3.16, 30.26], [3.39, 2.61, 29.5], [1.15, 3.16, 27.92], [3.38, 2.61, 27.05], [-2.75, 13.86, 26.2], [3.36, 2.66, 24.63], [-2.75, 13.89, 23.84], [0.99, 3.14, 22.78], [-2.78, 13.91, 21.46], [-4.36, 12.25, 20.9], [3.4, 2.46, 19.76], [-1.07, 3.72, 31.19], [2.68, 10.67, 30.26], [4.91, 10.12, 29.5], [2.67, 10.67, 27.92], [4.89, 10.12, 27.05], [-1.23, 3.67, 26.2], [4.88, 10.1, 24.6], [-1.24, 3.66, 23.7], [2.47, 10.62, 22.87], [-1.17, 3.61, 21.22], [5.65, 7.95, 20.29], [4.63, 10.24, 19.58], [2.72, 4.79, 31.19], [-1.87, 5.85, 30.26], [0.35, 5.3, 29.5], [-1.89, 5.84, 27.92], [0.34, 5.29, 27.05], [2.56, 4.74, 26.2], [0.32, 5.29, 24.58], [2.53, 4.77, 23.73], [-2.06, 5.79, 22.93], [2.54, 4.75, 21.28], [1.13, 3.09, 20.32], [0.17, 5.28, 19.67]], "relaxed_positions_A": [[-2.08, 8.86, 7.23], [-4.18, 10.21, 7.22], [-4.17, 7.51, 7.21], [-4.17, 5.91, 9.18], [-2.09, 7.39, 9.17], [-2.09, 10.32, 9.17], [-2.09, 8.86, 11.28], [-4.18, 10.32, 11.24], [-4.17, 7.39, 11.24], [-4.16, 5.91, 13.35], [-2.07, 7.4, 13.36], [-2.06, 10.36, 13.32], [-2.04, 8.92, 15.44], [-4.13, 10.39, 15.49], [-4.11, 7.48, 15.38], [-3.99, 6.02, 17.41], [-1.91, 7.28, 17.23], [-1.87, 10.26, 17.67], [-2.08, 14.76, 7.23], [4.17, 4.31, 7.22], [-4.17, 13.41, 7.21], [-4.17, 11.81, 9.18], [-2.09, 13.29, 9.17], [-2.09, 16.23, 9.17], [-2.09, 14.76, 11.28], [4.17, 4.42, 11.24], [-4.17, 13.3, 11.24], [-4.14, 11.81, 13.32], [-2.06, 13.27, 13.32], [6.23, 4.42, 13.33], [-2.08, 14.72, 15.43], [4.15, 4.32, 15.34], [-4.16, 13.24, 15.47], [-4.18, 11.77, 17.52], [-2.0, 13.13, 17.37], [6.15, 4.5, 17.34], [2.09, 2.96, 7.23], [-0.0, 4.31, 7.22], [0.0, 1.61, 7.21], [0.0, 0.01, 9.18], [2.08, 1.49, 9.17], [2.08, 4.42, 9.17], [2.09, 2.95, 11.28], [-0.01, 4.42, 11.24], [0.0, 1.49, 11.24], [8.31, 5.9, 13.31], [-6.27, 13.24, 13.31], [2.08, 4.41, 13.32], [2.06, 2.88, 15.41], [-0.01, 4.34, 15.32], [-0.03, 1.44, 15.43], [8.24, 5.93, 17.41], [-6.29, 13.14, 17.36], [2.04, 4.31, 17.5], [2.09, 8.86, 7.23], [-0.0, 10.21, 7.22], [0.0, 7.51, 7.21], [0.0, 5.91, 9.18], [2.08, 7.39, 9.17], [2.08, 10.32, 9.17], [2.09, 8.86, 11.28], [-0.01, 10.32, 11.24], [0.0, 7.39, 11.24], [0.02, 5.91, 13.32], [2.09, 7.45, 13.39], [2.11, 10.29, 13.4], [2.12, 8.88, 15.53], [0.06, 10.35, 15.47], [0.05, 7.46, 15.38], [0.04, 5.82, 17.28], [2.05, 7.25, 17.81], [2.27, 10.49, 17.78], [-6.26, 8.86, 7.23], [-0.0, 16.11, 7.22], [0.0, 13.41, 7.21], [0.0, 11.81, 9.18], [2.08, 13.29, 9.17], [-6.26, 10.32, 9.17], [-6.26, 8.86, 11.28], [-0.01, 16.22, 11.24], [0.0, 13.3, 11.24], [0.03, 11.81, 13.33], [2.11, 13.28, 13.32], [-6.26, 10.37, 13.31], [-6.21, 8.9, 15.4], [-0.01, 16.21, 15.4], [0.05, 13.34, 15.41], [0.2, 11.88, 17.4], [2.26, 13.31, 17.36], [-6.3, 10.57, 17.15], [-2.08, 2.96, 7.23], [4.17, 10.21, 7.22], [4.17, 7.51, 7.21], [4.17, 5.91, 9.18], [6.25, 7.39, 9.17], [-2.09, 4.42, 9.17], [-2.09, 2.95, 11.28], [4.17, 10.32, 11.24], [4.17, 7.39, 11.24], [4.15, 5.91, 13.33], [6.23, 7.38, 13.34], [-2.07, 4.42, 13.36], [6.25, 8.83, 15.46], [4.19, 10.32, 15.47], [4.15, 7.41, 15.44], [4.09, 5.84, 17.31], [6.05, 7.4, 17.71], [-2.04, 4.56, 17.33], [3.48, 8.56, 31.04], [-1.11, 9.62, 30.12], [1.11, 9.07, 29.35], [-1.13, 9.61, 27.77], [1.1, 9.06, 26.9], [3.32, 8.51, 26.05], [1.09, 9.04, 24.49], [3.34, 8.5, 23.64], [-1.33, 9.53, 22.78], [3.38, 8.51, 21.17], [1.74, 6.94, 20.5], [0.77, 9.02, 19.7], [-4.1, 6.42, 31.04], [-0.35, 13.38, 30.12], [1.87, 12.83, 29.35], [-0.37, 13.37, 27.77], [1.86, 12.82, 26.9], [-4.26, 6.37, 26.05], [1.8, 12.77, 24.51], [-4.33, 6.34, 23.7], [-0.54, 13.3, 22.95], [-4.4, 6.32, 21.3], [2.37, 10.58, 20.47], [1.39, 12.64, 19.63], [-0.31, 7.49, 31.04], [-4.9, 8.55, 30.12], [-2.68, 8.0, 29.35], [-4.92, 8.54, 27.77], [-2.69, 7.99, 26.9], [-0.47, 7.44, 26.05], [-2.72, 7.94, 24.51], [-0.49, 7.44, 23.68], [-5.11, 8.45, 22.82], [-0.55, 7.44, 21.22], [-2.13, 5.78, 20.67], [-3.13, 7.65, 19.53], [1.21, 15.0, 31.04], [4.96, 4.25, 30.12], [-1.16, 15.51, 29.35], [4.94, 4.25, 27.77], [-1.17, 15.5, 26.9], [1.05, 14.95, 26.05], [-1.19, 15.51, 24.53], [1.05, 14.92, 23.72], [4.77, 4.22, 22.92], [0.97, 14.87, 21.31], [-0.68, 13.31, 20.66], [-1.27, 15.49, 19.9], [-3.34, 10.17, 31.04], [0.41, 17.13, 30.12], [-5.71, 10.68, 29.35], [0.39, 17.12, 27.77], [-5.73, 10.67, 26.9], [-3.51, 10.12, 26.05], [-5.76, 10.66, 24.53], [-3.52, 10.05, 23.69], [0.22, 17.08, 23.03], [-3.64, 9.99, 21.27], [-5.23, 8.42, 20.43], [-5.8, 10.74, 19.7], [0.45, 11.24, 31.04], [-4.14, 12.3, 30.12], [-1.92, 11.75, 29.35], [-4.16, 12.3, 27.77], [-1.93, 11.75, 26.9], [0.29, 11.19, 26.05], [-1.98, 11.71, 24.52], [0.22, 11.15, 23.68], [-4.33, 12.24, 23.12], [0.09, 11.09, 21.24], [-1.48, 9.5, 20.3], [-2.36, 11.75, 19.69], [6.52, 5.88, 31.04], [1.92, 6.94, 30.12], [4.15, 6.39, 29.35], [1.91, 6.93, 27.77], [4.14, 6.38, 26.9], [6.36, 5.83, 26.05], [4.09, 6.38, 24.5], [6.31, 5.85, 23.73], [1.75, 6.89, 22.85], [6.35, 5.88, 21.33], [4.86, 4.19, 20.61], [4.02, 6.29, 19.74], [-6.38, 12.85, 31.04], [5.72, 8.01, 30.12], [-0.4, 1.56, 29.35], [5.7, 8.0, 27.77], [-0.42, 1.55, 26.9], [-6.54, 12.8, 26.05], [-0.45, 1.56, 24.52], [-6.58, 12.83, 23.76], [5.56, 7.96, 22.77], [-6.6, 12.85, 21.38], [0.23, 17.04, 20.78], [-0.37, 1.33, 19.63], [-2.59, 13.93, 31.04], [1.17, 3.18, 30.12], [3.39, 2.63, 29.35], [1.15, 3.18, 27.77], [3.38, 2.62, 26.9], [-2.75, 13.88, 26.05], [3.35, 2.64, 24.53], [-2.75, 13.89, 23.77], [0.99, 3.13, 22.79], [-2.83, 13.88, 21.4], [-4.4, 12.22, 20.89], [3.4, 2.44, 19.77], [-1.07, 3.73, 31.04], [2.68, 10.69, 30.12], [4.91, 10.14, 29.35], [2.67, 10.69, 27.77], [4.9, 10.14, 26.9], [-1.23, 3.68, 26.05], [4.88, 10.12, 24.5], [-1.22, 3.65, 23.65], [2.46, 10.61, 22.85], [-1.16, 3.64, 21.19], [5.67, 7.94, 20.33], [4.63, 10.28, 19.55], [2.73, 4.81, 31.04], [-1.87, 5.86, 30.12], [0.36, 5.31, 29.35], [-1.89, 5.86, 27.77], [0.34, 5.31, 26.9], [2.56, 4.76, 26.05], [0.31, 5.3, 24.5], [2.53, 4.75, 23.68], [-2.06, 5.8, 22.95], [2.57, 4.77, 21.24], [1.13, 3.11, 20.39], [0.15, 5.3, 19.71]], "largest_force_eV_per_A": 0.061}, "run_times": ["structure search with the learned potential PET-MAD and D3 (240 atoms): 355 s on 16 vCPUs (AMD EPYC).", "r²SCAN+rVV10 relaxation of a slab in our DFT code (240 atoms): 1,225 s on 60 vCPUs (Intel Xeon).", "r²SCAN+rVV10 single point of a slab in our DFT code (240 atoms): 1,899 s on 60 vCPUs (Intel Xeon).", "r²SCAN+rVV10 relaxation of a slab in our DFT code (108 atoms): 653 s on 16 vCPUs (Intel Xeon).", "r²SCAN+rVV10 single point of a slab in our DFT code (108 atoms): 277 s on 16 vCPUs (Intel Xeon).", "r²SCAN+rVV10 relaxation of a slab in our DFT code (132 atoms): 136 s on 16 vCPUs (Intel Xeon).", "r²SCAN+rVV10 single point of a slab in our DFT code (132 atoms): 66 s on 16 vCPUs (Intel Xeon).", "a step, with no result as it stopped with an error, 4 runs: 4 to 6 s each on 16 vCPUs (Intel Xeon)."]}